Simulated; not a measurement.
{"formula": "AuGe5Te4", "space_group": "Cm", "property": "orbital make-up of the electronic states", "method": {"name": "r²SCAN+rVV10, with Löwdin's projections of the states", "program": "our DFT code", "known_error": "In our tests on 61 crystals, our DFT code and VASP agreed within 0.05 eV on a centre and 1 point on a share nine times in ten, but another choice of orbitals often changes a share by 10 to 60% of itself, and typically moves a centre by 0.1 eV, or by 0.3 for an early metal's d and 0.7 for a metal's p."}, "notes": ["Our DFT code projects the states on free atoms' orbitals, made orthogonal by Löwdin's method, and our own script averages over energy, so counts and shares are approximate.", "A shell's centre is the mean energy of the middle 80% of its filled states, over all its element's atoms, and its marks are the means around their 10% and 90% points. Its count includes its share of the bonds, so a formally empty shell has one too.", "Energies are from the Fermi level, and states are counted down to −12 eV, or −17 for Ge 4s, Ge 4p, Te 5s and Te 5p. A shell may have gaps between its marks, so its centre is a mean and needn't be a level. Weight in a distant band can pull a mark far out, and the centre too.", "Densities of states are of both spins, and are converged to about 5%, except beside narrow peaks and in dips. Those at the Fermi level are averaged over about 0.1 eV, so beside a steep edge they take in its tail.", "The rest of the states lies in shells that aren't named, such as most elements' outer s, or in no orbital, as between the atoms. Most metals' empty p shells aren't projected on, so their neighbours' counts and shares take in part of that weight.", "These states are calculated without spin–orbit coupling, which would split Au 5d and Te 5p."], "structure": {"cell": {"a": 29.245, "b": 4.076, "c": 4.208, "beta": 95.8}, "sites": [["Au", "2a", 0, 0, 0], ["Ge", "2a", 0.0885, 0, 0.1089], ["Ge", "2a", 0.2992, 0, 0.3194], ["Ge", "2a", 0.4997, 0, 0.5576], ["Ge", "2a", 0.702, 0, 0.7349], ["Ge", "2a", 0.9093, 0, 0.8869], ["Te", "2a", 0.2014, 0, 0.2807], ["Te", "2a", 0.4028, 0, 0.4411], ["Te", "2a", 0.6045, 0, 0.6854], ["Te", "2a", 0.8054, 0, 0.8711]], "relaxed_in": "r²SCAN+rVV10", "starting_structure": "a calculated one from the Alexandria database"}, "values": {"filled_shells": {"Au 5d": {"electrons_per_atom": 9.6, "centre_eV": -4.66, "lower_mark_eV": -5.6, "upper_mark_eV": -3.4}, "Ge 4s": {"electrons_per_atom": 1.8, "centre_eV": -7.73, "lower_mark_eV": -11.3, "upper_mark_eV": -1.7}, "Ge 4p": {"electrons_per_atom": 2.3, "centre_eV": -3.82, "lower_mark_eV": null, "upper_mark_eV": -1.0}, "Te 5s": {"electrons_per_atom": 1.8, "centre_eV": -11.67, "lower_mark_eV": -13.2, "upper_mark_eV": -6.5}, "Te 5p": {"electrons_per_atom": 4.0, "centre_eV": -3.45, "lower_mark_eV": -7.8, "upper_mark_eV": -1.1}}, "states_at_the_fermi_level_per_eV_per_atom": 0.23, "mean_states_per_eV_per_atom_in_ranges_from_the_fermi_level": {"−1.5 to 0 eV": 0.39, "−0.3 to 0 eV": 0.2, "0 to 0.3 eV": 0.26, "0 to 1.5 eV": 0.39}, "shares_at_the_fermi_level_percent": {"Ge 4p": 62, "Te 5p": 19, "Ge 4s": 7, "Au 5d": 3, "Te 5s": 2, "the rest": 7}, "states_at_the_fermi_level_per_eV_per_atom_of_its_element": {"Au 5d": 0.075, "Ge 4s": 0.033, "Ge 4p": 0.28, "Te 5s": 0.012, "Te 5p": 0.1}}, "ground_state": {"method": "r²SCAN+rVV10", "program": "our DFT code", "energy_above_hull_meV_per_atom": 116, "magnetic_order": "none"}, "notes_on_the_results": {"notes": ["Part of Ge 4p lies far down, among the s bands, which pull its lower mark down to −9.9 eV, so that isn't given as a value.", "Within 1.5 eV of the Fermi level the density of states, per eV and atom and averaged over about 0.1 eV, is highest (0.52) at +1.40 eV. Within 1.5 eV of the Fermi level it is lowest (0.20) at −0.15 eV.", "The remaining notes are on the crystal's structure and ground state.", "The crystal's relaxation began in space group P1 with 10 atoms in the primitive cell, and ended within 0.03 Å of the higher symmetry of space group Cm."]}, "run_times": {"this_property": ["Our DFT code, r²SCAN+rVV10 single point with density of states (10 atoms, 243 k-points, 1,280-point k-mesh for the density of states): 4.7 min on 16 vCPUs (Intel Xeon)."]}}